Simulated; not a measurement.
{"formula": "HfZrO4", "space_group": "I4_1md", "property": "surface energy and band edges", "of": {"face": "(2 1 1)", "terminations": ["O, with Hf at 0.15 Å, O at 0.30 Å, O at 0.46 Å and Zr at 0.84 Å beneath it as cut", "O, with Hf at 0.39 Å, O at 0.78 Å, O at 0.92 Å and Zr at 1.08 Å beneath it as cut"]}, "method": {"name": "r²SCAN on a slab, with HSE06 for the band edges that are marked so", "program": "dft", "known_error": "In our tests on ten faces, ionisation energies were on average 0.4 eV off in HSE06 and 0.8 in r²SCAN, and up to 1.1 and 1.7 too low (MgO), and seven faces' affinities 0.3 and 0.4 eV off on average, and up to 0.9 and 1.2; the surface energy is untested."}, "notes": ["The cut parts a slightly buckled plane of atoms, and a face that ends in the whole plane can have very different values.", "The slab's two sides differ, so its energy and stress are their means, and any pair of numbers is in the order of the terminations.", "The slab is bare and stoichiometric. A learned potential (PET-OMat) chose its cut and starting positions, from which r²SCAN relaxed it, with its middle held. A reconstruction may have been missed.", "The values leave out spin–orbit coupling.", "The remaining notes are on the crystal's structure and ground state.", "The gap in r²SCAN is typically 20 to 30% too narrow, by our tests."], "values": {"mean_surface_energy_J_per_m2": 1.64, "ionisation_energy_eV": [6.9, 7.06], "electron_affinity_eV": [2.55, 2.72], "ionisation_energy_hse06_eV": [7.61, 7.77], "electron_affinity_hse06_eV": [2.17, 2.33], "mean_tensile_surface_stress_averaged_over_directions_N_per_m": -0.4, "outer_atoms_move_out_from_slab_middle_A": [{"O": 0.29}, {"O": 0.05}]}, "structure": {"cell": {"a": 6.863, "c": 6.478}, "sites": [["Hf", "4a", 0, 0, 0], ["Zr", "4a", 0, 0, 0.5], ["O", "8b", 0, 0.1942, 0.7518], ["O", "8b", 0, 0.195, 0.2479]], "relaxed_in": "r²SCAN", "starting_structure": "a calculated one from the Alexandria database", "slab": {"atoms": 72, "thickness_A": 16.6, "surface_cell": {"a": 5.83, "b": 9.44, "gamma": 92.7}}}, "ground_state": {"method": "r²SCAN", "program": "dft", "energy_above_hull_meV_per_atom": 52, "magnetic_order": "none"}, "notes_on_the_results": {"notes": ["The cut breaks 7.3 Hf–O (2.09 Å) and 7.3 Zr–O (2.10 to 2.11 Å) bonds per nm², for the two new faces together.", "Another cut of this face gives 1.64 J/m², as the mean of its two sides.", "The remaining notes are on the crystal's structure and ground state.", "Another structure of this formula, one from the Materials Project in space group I4_1md too but with its atoms arranged differently, lies 14 meV per atom below the crystal."]}, "run_times": {"this_property": ["The learned potential PET-OMat, first guess at the structure, which DFT may not use (12 atoms): 9 s on 4 vCPUs (AMD EPYC).", "The learned potential PET-OMat, screening and relaxations of candidate slabs, 3 runs (at most 128 atoms): from 62 s (1 face) to 6.8 min (13 faces) on 16 vCPUs, summing to 10 min.", "r²SCAN relaxation in a fixed cell, 8 runs (cell with vacuum): from 18 s (36 atoms, 9 k-points, 5 steps) to 1.9 min (72 atoms, 6 k-points, 9 steps) on 16 vCPUs (Intel Xeon), summing to 6.8 min.", "r²SCAN single point, 6 runs: from 12 s (12 atoms, 80 k-points) to 57 s (36 atoms, 12 k-points, cell with vacuum) on 4 vCPUs (Intel Xeon), summing to 2.7 min.", "r²SCAN single point, 11 runs (cell with vacuum): from 17 s (36 atoms, 16 k-points) to 97 s (72 atoms, 12 k-points) on 16 vCPUs (Intel Xeon), summing to 8.1 min.", "r²SCAN single point with band energies, 4 runs (cell with vacuum): from 73 s (60 atoms, 12 k-points, bands at 16 k-points) to 3.4 min (60 atoms, 16 k-points, bands at 38 k-points) on 16 vCPUs (Intel Xeon), summing to 9.2 min.", "r²SCAN single point with band energies, 2 runs (12 atoms, bands at 1 k-point): 6 s (32 k-points) and 6 s (45 k-points) on 4 vCPUs (Intel Xeon).", "HSE06 single point with band energies (12 atoms, 32 k-points, bands at 1 k-point): 15 s on 16 vCPUs (AMD EPYC).", "HSE06 single point, 4 runs (cell with vacuum): from 40 s (36 atoms, 4 k-points) to 2.4 min (48 atoms, 6 k-points) on 16 vCPUs, summing to 5.3 min.", "Together these used 11 vCPU-hours.", "These runs were for 4 cuts of its faces together."]}}